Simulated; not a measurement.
{"material": "amorphous MgSiO₃ on Si", "family": "amorphous insulators on silicon, germanium and other cubic channels", "design": {"channel": "Si", "host": "Mg", "guest": "Si", "share": 0.5, "nitrogen": 0}, "what": "one periodic stack of amorphous MgSiO₃ and Si(001), with two interfaces", "formula": "Mg27O97Si115", "method": "A stack is periodic, with two abrupt interfaces on Si(001), and has no native oxide, interlayer, hydrogen or fixed charge. The insulator has just enough extra anions to take the electrons of the faces' cut bonds. The insulator was melted and quenched between the faces by the learned potential PET-MAD, with every mass set to 25 u, under restraints that keep the channel whole, its back bonds free of anions, the anions apart and the film unpolarised. Then r²SCAN relaxed it for up to about eight steps at one k-point, with the channel's inner planes held, and lined up the two sides by the potentials at their atoms. The insulator's edges are medians over 6 cells of the glass alone, which PET-MAD quenched and r²SCAN relaxed. They are from PBE0 with 1/ε∞ of exact exchange, in one snapshot of PET-MAD's zero-point and 300 K vibrations. The channel's edges are HSE06's at r²SCAN's lattice, with the valence edge raised as spin–orbit coupling raises r²SCAN's. The code is our DFT code, but for the channel's lattice and spin–orbit shift and the glass's ε∞, which are VASP's.", "check_against_measurements": {"summary": "This method failed its check, against internal photoemission from one group on 12 channels and photoemission from seven groups on silicon. Between channels, a change in the insulator's conduction edge over the channel's valence edge was 0.68 eV off (root mean square), where 0.5 was allowed and predicting no change gives 0.70. A change of insulator was 0.69 eV off for electrons, against 0.64, and 0.87 for holes, against 0.92. Without silica, both were about twice as far off as predicting no change. Against internal photoemission, the conduction edges of insulators other than silica lay 0.5 eV too low on silicon, on average, and 0.5 eV too high on germanium. Barriers for holes were 0.7 eV too high on average, and Al₂O₃'s and HfO₂'s on silicon 0.9 to 2.3 eV too high. Nine of the alloy channels weren't compared, SiGe among them. The channel's gap, which the barrier for electrons subtracts, is unchecked, as are the density, the permittivity and the bonds.", "properties": {}}, "caveats": ["The potential feels no long-range field, and it sets where the ions near the interface end up, and so the interface's dipole. Melting eight pairs again in r²SCAN moved their mean barriers by up to 0.7 eV, and the standard errors leave that out.", "A stack has a gap if r²SCAN gives it over 0.3 eV at its one k-point. The others are averaged in, and the mean is unsound if they are the majority.", "By our own rule, a cell is partly crystallised if its cations' strongest Bragg peak is over half a perfect crystal's. Glassy ones have 0.15 to 0.4 of it, and some lie between.", "The hybrid's gaps of these glasses can miss those of real films by about 2 eV either way. Silica's is 9.9 eV against a measured 8.9 (Afanas'ev and Stesmans, 2000)."], "against_photoemission": "This very pair wasn't compared. In the check's Si₀.₆Hf₀.₄O₂ on Si, the insulator's conduction edge over the channel's valence edge is 0.28 eV above one group's measured value, and the barrier for holes is 1.22 eV above one group's measured value. In the check's MgO on Si, the insulator's conduction edge over the channel's valence edge is 0.80 eV below one group's measured value, and the barrier for holes is 0.31 eV above what follows from that group's gap of the insulator. In the check's SiO₂ on Si, the insulator's conduction edge over the channel's valence edge is 0.11 eV below the median of 3 series of measurements (whose values span 0.2 eV), and the barrier for holes is 1.13 eV above the median of 5 series of measurements (whose values span 0.5 eV). This design may miss by another amount.", "this_stack": {"electron_barrier_ev": 2.354, "hole_barrier_ev": 4.389, "r2scan_gap_at_one_k_point_ev": 1.206}, "mean_of_all_stacks": {"electron_barrier_ev": 2.163, "hole_barrier_ev": 4.581, "percent_with_a_gap": 90.0}, "partly_crystallised": false, "strongest_bragg_peak_of_the_cations": 0.183, "mean_atom_of_the_channel_faces": {"bonds_to_insulator_anions": 2.0, "bonds_to_insulator_cations": 0.125, "bonds_along_the_face": 0.0, "share_with_under_four_bonds": 0.0}, "largest_force_left_ev_angstrom": 0.025, "quench_ps": 14.1, "structure_from_learned_potential": {"lattice_angstrom": [[10.88, 0.0, 0.0], [0.0, 10.88, 0.0], [0.0, 0.0, 32.751]], "sites_fractional": [["Si", 0.9686, 0.9761, 0.4179], ["Si", 0.2795, 0.2726, 0.4139], ["Si", 0.9949, 0.4946, 0.4044], ["Si", 0.1809, 0.7094, 0.4149], ["Si", 0.4696, 0.9876, 0.4248], ["Si", 0.804, 0.2795, 0.4205], ["Si", 0.4842, 0.4852, 0.4176], ["Si", 0.7743, 0.7607, 0.4123], ["Si", 0.1324, 0.3693, 0.3711], ["Si", 0.373, 0.117, 0.3747], ["Si", 0.1098, 0.8706, 0.3733], ["Si", 0.362, 0.6244, 0.3792], ["Si", 0.6346, 0.3728, 0.3796], ["Si", 0.8774, 0.127, 0.3751], ["Si", 0.6161, 0.8767, 0.3805], ["Si", 0.8715, 0.6264, 0.3671], ["Si", 0.0023, 0.2447, 0.3317], ["Si", 0.2444, 0.9965, 0.3331], ["Si", 0.9979, 0.7505, 0.3287], ["Si", 0.2529, 0.5018, 0.3319], ["Si", 0.5047, 0.2479, 0.3351], ["Si", 0.7441, 0.0001, 0.3351], ["Si", 0.4951, 0.7495, 0.3363], ["Si", 0.7425, 0.4955, 0.3317], ["Si", 0.125, 0.125, 0.2907], ["Si", 0.375, 0.375, 0.2907], ["Si", 0.125, 0.625, 0.2907], ["Si", 0.375, 0.875, 0.2907], ["Si", 0.625, 0.125, 0.2907], ["Si", 0.875, 0.375, 0.2907], ["Si", 0.625, 0.625, 0.2907], ["Si", 0.875, 0.875, 0.2907], ["Si", 0.0, 0.0, 0.2491], ["Si", 0.25, 0.25, 0.2491], ["Si", 0.0, 0.5, 0.2491], ["Si", 0.25, 0.75, 0.2491], ["Si", 0.5, 0.0, 0.2491], ["Si", 0.75, 0.25, 0.2491], ["Si", 0.5, 0.5, 0.2491], ["Si", 0.75, 0.75, 0.2491], ["Si", 0.125, 0.375, 0.2076], ["Si", 0.375, 0.125, 0.2076], ["Si", 0.125, 0.875, 0.2076], ["Si", 0.375, 0.625, 0.2076], ["Si", 0.625, 0.375, 0.2076], ["Si", 0.875, 0.125, 0.2076], ["Si", 0.625, 0.875, 0.2076], ["Si", 0.875, 0.625, 0.2076], ["Si", 0.0, 0.25, 0.1661], ["Si", 0.25, 0.0, 0.1661], ["Si", 0.0, 0.75, 0.1661], ["Si", 0.25, 0.5, 0.1661], ["Si", 0.5, 0.25, 0.1661], ["Si", 0.75, 0.0, 0.1661], ["Si", 0.5, 0.75, 0.1661], ["Si", 0.75, 0.5, 0.1661], ["Si", 0.125, 0.125, 0.1246], ["Si", 0.375, 0.375, 0.1246], ["Si", 0.125, 0.625, 0.1246], ["Si", 0.375, 0.875, 0.1246], ["Si", 0.625, 0.125, 0.1246], ["Si", 0.875, 0.375, 0.1246], ["Si", 0.625, 0.625, 0.1246], ["Si", 0.875, 0.875, 0.1246], ["Si", 0.0057, 0.9944, 0.0811], ["Si", 0.2401, 0.2603, 0.0845], ["Si", 0.0009, 0.5006, 0.0814], ["Si", 0.2476, 0.7511, 0.0785], ["Si", 0.5005, 0.9986, 0.0847], ["Si", 0.7549, 0.2485, 0.0815], ["Si", 0.4997, 0.5057, 0.0825], ["Si", 0.7461, 0.7545, 0.0838], ["Si", 0.1242, 0.3806, 0.0363], ["Si", 0.3704, 0.1295, 0.0501], ["Si", 0.1272, 0.8772, 0.0325], ["Si", 0.3771, 0.6263, 0.0367], ["Si", 0.639, 0.3912, 0.0427], ["Si", 0.878, 0.1151, 0.0394], ["Si", 0.6199, 0.8772, 0.041], ["Si", 0.8762, 0.6342, 0.0435], ["Si", 0.0133, 0.2301, 0.9985], ["Si", 0.2393, 0.0477, 0.0002], ["Si", 0.9775, 0.7545, 0.9935], ["Si", 0.2925, 0.4656, 0.9954], ["Si", 0.4956, 0.2629, 0.0148], ["Si", 0.7727, 0.9642, 0.9988], ["Si", 0.5095, 0.7483, 0.9954], ["Si", 0.7336, 0.5453, 0.9985], ["O", 0.6301, 0.6555, 0.9847], ["O", 0.1508, 0.2065, 0.7479], ["Mg", 0.6641, 0.1069, 0.4894], ["O", 0.5435, 0.3782, 0.8083], ["Mg", 0.2628, 0.179, 0.7931], ["O", 0.0612, 0.5036, 0.7506], ["O", 0.7701, 0.792, 0.5788], ["Si", 0.2099, 0.2592, 0.6624], ["O", 0.634, 0.7064, 0.5177], ["O", 0.5857, 0.417, 0.5616], ["O", 0.1958, 0.413, 0.8815], ["O", 0.1219, 0.2053, 0.5431], ["Mg", 0.7, 0.656, 0.6195], ["O", 0.7493, 0.9721, 0.7062], ["O", 0.7958, 0.5068, 0.6061], ["O", 0.3241, 0.9991, 0.8884], ["O", 0.3991, 0.1988, 0.7531], ["O", 0.781, 0.2774, 0.5504], ["Mg", 0.909, 0.9587, 0.5106], ["O", 0.4374, 0.4603, 0.879], ["Si", 0.4599, 0.2279, 0.7102], ["Si", 0.7572, 0.6551, 0.766], ["O", 0.2053, 0.3014, 0.6132], ["O", 0.1733, 0.3864, 0.6833], ["O", 0.6607, 0.5357, 0.8521], ["O", 0.3265, 0.5156, 0.7344], ["Mg", 0.5123, 0.8213, 0.6902], ["Mg", 0.7431, 0.7188, 0.9351], ["O", 0.9345, 0.3095, 0.6178], ["Si", 0.0191, 0.5926, 0.7867], ["O", 0.7952, 0.5401, 0.954], ["Si", 0.6239, 0.023, 0.7292], ["O", 0.9514, 0.0583, 0.8099], ["O", 0.4672, 0.6023, 0.8084], ["O", 0.7428, 0.6677, 0.4498], ["O", 0.0756, 0.9703, 0.7333], ["O", 0.9437, 0.2788, 0.9573], ["Mg", 0.0698, 0.9253, 0.7936], ["O", 0.0931, 0.8003, 0.566], ["Si", 0.6395, 0.1351, 0.9407], ["Mg", 0.8174, 0.4356, 0.8351], ["O", 0.5293, 0.0803, 0.9117], ["O", 0.9691, 0.0137, 0.5649], ["O", 0.3897, 0.8861, 0.4516], ["Mg", 0.6824, 0.4317, 0.6922], ["O", 0.4687, 0.9131, 0.6393], ["Si", 0.9499, 0.1824, 0.8373], ["O", 0.6305, 0.761, 0.8872], ["O", 0.785, 0.2033, 0.4613], ["Mg", 0.1361, 0.1205, 0.4888], ["O", 0.8442, 0.2669, 0.815], ["O", 0.4113, 0.1238, 0.829], ["O", 0.5519, 0.9016, 0.7432], ["Mg", 0.0487, 0.5247, 0.6922], ["Mg", 0.7065, 0.3228, 0.6077], ["O", 0.2287, 0.9788, 0.5079], ["Si", 0.1474, 0.3926, 0.8355], ["O", 0.249, 0.2157, 0.4587], ["O", 0.089, 0.5932, 0.4276], ["Si", 0.4633, 0.5639, 0.6331], ["Mg", 0.4458, 0.0941, 0.6329], ["Si", 0.7108, 0.6822, 0.8551], ["O", 0.3333, 0.0546, 0.9616], ["O", 0.2542, 0.3691, 0.8033], ["O", 0.6783, 0.7699, 0.6678], ["Si", 0.2247, 0.7273, 0.5607], ["O", 0.1746, 0.7935, 0.4559], ["O", 0.1246, 0.136, 0.9855], ["O", 0.9038, 0.3951, 0.4283], ["O", 0.591, 0.5344, 0.6532], ["O", 0.5135, 0.0877, 0.4582], ["O", 0.4663, 0.8072, 0.9536], ["Mg", 0.9371, 0.8502, 0.5987], ["O", 0.3542, 0.2189, 0.6719], ["Si", 0.9134, 0.4566, 0.6303], ["Si", 0.325, 0.3996, 0.905], ["O", 0.8646, 0.5718, 0.7898], ["Si", 0.4539, 0.83, 0.5988], ["Mg", 0.2026, 0.3888, 0.7458], ["Mg", 0.1649, 0.9714, 0.5663], ["Mg", 0.8348, 0.1424, 0.7697], ["Mg", 0.2068, 0.4961, 0.6193], ["O", 0.0588, 0.5151, 0.8285], ["O", 0.526, 0.2268, 0.6025], ["O", 0.3013, 0.7512, 0.5176], ["Mg", 0.4791, 0.8523, 0.896], ["O", 0.0371, 0.5377, 0.6304], ["O", 0.3913, 0.3537, 0.9966], ["O", 0.5296, 0.3558, 0.7148], ["O", 0.5673, 0.1895, 0.979], ["O", 0.7247, 0.2404, 0.9208], ["O", 0.8681, 0.867, 0.4312], ["O", 0.1584, 0.6754, 0.6998], ["Mg", 0.5296, 0.2063, 0.7959], ["O", 0.2219, 0.9964, 0.8123], ["O", 0.9218, 0.1597, 0.8857], ["O", 0.3931, 0.3674, 0.4324], ["O", 0.8258, 0.7516, 0.7337], ["O", 0.5831, 0.2664, 0.5037], ["O", 0.5031, 0.6863, 0.6053], ["O", 0.6607, 0.1162, 0.7655], ["Mg", 0.9367, 0.5586, 0.9164], ["Mg", 0.474, 0.775, 0.7838], ["O", 0.7129, 0.2787, 0.663], ["Mg", 0.0436, 0.803, 0.715], ["O", 0.5388, 0.1028, 0.6955], ["O", 0.0784, 0.2587, 0.8349], ["O", 0.014, 0.6782, 0.954], ["Mg", 0.4926, 0.4842, 0.7573], ["O", 0.308, 0.8266, 0.5892], ["O", 0.0036, 0.0268, 0.4638], ["Si", 0.4675, 0.341, 0.5795], ["Si", 0.6564, 0.6018, 0.4833], ["Si", 0.2784, 0.8581, 0.4843], ["O", 0.6612, 0.5664, 0.7437], ["O", 0.3428, 0.6041, 0.659], ["O", 0.4306, 0.8696, 0.8346], ["Si", 0.3797, 0.1062, 0.9182], ["O", 0.8399, 0.6694, 0.879], ["O", 0.3552, 0.2927, 0.5482], ["O", 0.9291, 0.1626, 0.7205], ["O", 0.7227, 0.02, 0.9551], ["O", 0.8835, 0.45, 0.6807], ["O", 0.4043, 0.446, 0.6088], ["O", 0.729, 0.9427, 0.5141], ["O", 0.7017, 0.7311, 0.8067], ["O", 0.2922, 0.4809, 0.9457], ["O", 0.8522, 0.8439, 0.9791], ["O", 0.3918, 0.7409, 0.7249], ["O", 0.5428, 0.882, 0.5626], ["Si", 0.3479, 0.9929, 0.8378], ["Si", 0.791, 0.8334, 0.6911], ["O", 0.7233, 0.4782, 0.5006], ["O", 0.1191, 0.1437, 0.6721], ["O", 0.3513, 0.2517, 0.9125], ["Mg", 0.4216, 0.2382, 0.4827], ["Mg", 0.9451, 0.2029, 0.569], ["Si", 0.517, 0.494, 0.8377], ["Si", 0.0706, 0.115, 0.7204], ["Si", 0.679, 0.3566, 0.5257], ["Mg", 0.8783, 0.2571, 0.6745], ["O", 0.0474, 0.7385, 0.7811], ["O", 0.2328, 0.5889, 0.572], ["O", 0.8909, 0.4001, 0.8897], ["O", 0.2864, 0.09, 0.5913], ["Si", 0.3005, 0.6362, 0.7078], ["O", 0.5321, 0.5539, 0.4597], ["Si", 0.6732, 0.8321, 0.543], ["Si", 0.8709, 0.2727, 0.9139], ["Si", 0.2403, 0.2185, 0.5725], ["O", 0.9189, 0.8335, 0.6651]]}, "structure_after_r2scan": {"lattice_angstrom": [[10.88, 0.0, 0.0], [0.0, 10.88, 0.0], [0.0, 0.0, 32.751]], "sites_fractional": [["Si", 0.9685, 0.9755, 0.4174], ["Si", 0.2802, 0.2725, 0.4133], ["Si", 0.9947, 0.4948, 0.4044], ["Si", 0.1801, 0.7088, 0.4145], ["Si", 0.4705, 0.9872, 0.4239], ["Si", 0.8034, 0.2813, 0.42], ["Si", 0.484, 0.486, 0.417], ["Si", 0.7742, 0.7599, 0.4121], ["Si", 0.1321, 0.3695, 0.3712], ["Si", 0.3735, 0.1169, 0.3743], ["Si", 0.1106, 0.8707, 0.3733], ["Si", 0.3608, 0.6245, 0.3793], ["Si", 0.635, 0.3748, 0.3797], ["Si", 0.8772, 0.1278, 0.3752], ["Si", 0.6161, 0.8757, 0.3805], ["Si", 0.8716, 0.6265, 0.367], ["Si", 0.0023, 0.2445, 0.3316], ["Si", 0.2448, 0.9963, 0.3328], ["Si", 0.9978, 0.7507, 0.3286], ["Si", 0.2525, 0.5015, 0.3317], ["Si", 0.5054, 0.2485, 0.3349], ["Si", 0.7447, 0.9999, 0.335], ["Si", 0.4946, 0.749, 0.3359], ["Si", 0.7431, 0.4956, 0.3314], ["Si", 0.125, 0.125, 0.2907], ["Si", 0.375, 0.375, 0.2907], ["Si", 0.125, 0.625, 0.2907], ["Si", 0.375, 0.875, 0.2907], ["Si", 0.625, 0.125, 0.2907], ["Si", 0.875, 0.375, 0.2907], ["Si", 0.625, 0.625, 0.2907], ["Si", 0.875, 0.875, 0.2907], ["Si", 0.0, 0.0, 0.2491], ["Si", 0.25, 0.25, 0.2491], ["Si", 0.0, 0.5, 0.2491], ["Si", 0.25, 0.75, 0.2491], ["Si", 0.5, 0.0, 0.2491], ["Si", 0.75, 0.25, 0.2491], ["Si", 0.5, 0.5, 0.2491], ["Si", 0.75, 0.75, 0.2491], ["Si", 0.125, 0.375, 0.2076], ["Si", 0.375, 0.125, 0.2076], ["Si", 0.125, 0.875, 0.2076], ["Si", 0.375, 0.625, 0.2076], ["Si", 0.625, 0.375, 0.2076], ["Si", 0.875, 0.125, 0.2076], ["Si", 0.625, 0.875, 0.2076], ["Si", 0.875, 0.625, 0.2076], ["Si", 0.0, 0.25, 0.1661], ["Si", 0.25, 0.0, 0.1661], ["Si", 0.0, 0.75, 0.1661], ["Si", 0.25, 0.5, 0.1661], ["Si", 0.5, 0.25, 0.1661], ["Si", 0.75, 0.0, 0.1661], ["Si", 0.5, 0.75, 0.1661], ["Si", 0.75, 0.5, 0.1661], ["Si", 0.125, 0.125, 0.1246], ["Si", 0.375, 0.375, 0.1246], ["Si", 0.125, 0.625, 0.1246], ["Si", 0.375, 0.875, 0.1246], ["Si", 0.625, 0.125, 0.1246], ["Si", 0.875, 0.375, 0.1246], ["Si", 0.625, 0.625, 0.1246], ["Si", 0.875, 0.875, 0.1246], ["Si", 0.0062, 0.994, 0.0812], ["Si", 0.2415, 0.2588, 0.0847], ["Si", 0.0016, 0.4998, 0.0817], ["Si", 0.248, 0.7502, 0.0788], ["Si", 0.5013, 0.9977, 0.085], ["Si", 0.7549, 0.2482, 0.0819], ["Si", 0.5002, 0.505, 0.0828], ["Si", 0.7468, 0.7536, 0.0839], ["Si", 0.1249, 0.3791, 0.0364], ["Si", 0.3718, 0.1279, 0.0504], ["Si", 0.1283, 0.8766, 0.0327], ["Si", 0.3765, 0.6242, 0.0369], ["Si", 0.6394, 0.3905, 0.0431], ["Si", 0.8771, 0.1145, 0.0398], ["Si", 0.6201, 0.8765, 0.041], ["Si", 0.877, 0.6328, 0.0439], ["Si", 0.0153, 0.2269, 0.9997], ["Si", 0.2411, 0.0466, 0.0009], ["Si", 0.9777, 0.7543, 0.9946], ["Si", 0.2944, 0.4617, 0.996], ["Si", 0.4969, 0.2615, 0.0156], ["Si", 0.7731, 0.9631, 0.9991], ["Si", 0.5106, 0.7455, 0.9964], ["Si", 0.7343, 0.5436, 0.9995], ["O", 0.6306, 0.6525, 0.9856], ["O", 0.1518, 0.2029, 0.7485], ["Mg", 0.665, 0.1059, 0.4888], ["O", 0.5414, 0.3741, 0.8082], ["Mg", 0.2641, 0.1754, 0.7936], ["O", 0.0617, 0.5005, 0.7499], ["O", 0.7704, 0.7887, 0.5783], ["Si", 0.2109, 0.2554, 0.6624], ["O", 0.6327, 0.7047, 0.5176], ["O", 0.587, 0.4146, 0.5622], ["O", 0.198, 0.4158, 0.881], ["O", 0.1229, 0.2018, 0.5431], ["Mg", 0.7016, 0.6528, 0.6189], ["O", 0.7515, 0.969, 0.7057], ["O", 0.7985, 0.5043, 0.6061], ["O", 0.327, 0.9954, 0.8889], ["O", 0.4003, 0.1946, 0.7532], ["O", 0.7818, 0.2767, 0.5505], ["Mg", 0.9101, 0.9552, 0.5099], ["O", 0.4401, 0.4571, 0.8798], ["Si", 0.4608, 0.2237, 0.7102], ["Si", 0.7566, 0.652, 0.7659], ["O", 0.2064, 0.2971, 0.6133], ["O", 0.1748, 0.382, 0.6837], ["O", 0.6622, 0.5302, 0.8517], ["O", 0.3271, 0.5126, 0.7345], ["Mg", 0.514, 0.8186, 0.6902], ["Mg", 0.7391, 0.7121, 0.9354], ["O", 0.9364, 0.3055, 0.6178], ["Si", 0.0186, 0.5884, 0.7861], ["O", 0.7945, 0.5369, 0.9546], ["Si", 0.627, 0.02, 0.7292], ["O", 0.9525, 0.0568, 0.8105], ["O", 0.468, 0.5989, 0.8091], ["O", 0.7443, 0.6676, 0.4501], ["O", 0.0767, 0.9679, 0.7337], ["O", 0.9461, 0.2748, 0.9583], ["Mg", 0.0702, 0.9228, 0.794], ["O", 0.0944, 0.7973, 0.5646], ["Si", 0.6407, 0.1343, 0.9416], ["Mg", 0.8281, 0.4374, 0.8367], ["O", 0.53, 0.085, 0.9122], ["O", 0.9693, 0.0104, 0.5644], ["O", 0.3903, 0.8851, 0.4506], ["Mg", 0.6822, 0.4288, 0.6922], ["O", 0.4679, 0.9086, 0.6393], ["Si", 0.9529, 0.1802, 0.8383], ["O", 0.6291, 0.7547, 0.887], ["O", 0.7842, 0.2056, 0.4613], ["Mg", 0.1378, 0.1189, 0.488], ["O", 0.8499, 0.268, 0.8159], ["O", 0.4127, 0.119, 0.8291], ["O", 0.5555, 0.8983, 0.7434], ["Mg", 0.0515, 0.5218, 0.6915], ["Mg", 0.7068, 0.3221, 0.6077], ["O", 0.2305, 0.9773, 0.5074], ["Si", 0.1485, 0.3892, 0.8356], ["O", 0.2507, 0.2152, 0.4584], ["O", 0.0874, 0.5942, 0.4279], ["Si", 0.4644, 0.5611, 0.6327], ["Mg", 0.4452, 0.0894, 0.6323], ["Si", 0.7105, 0.6768, 0.855], ["O", 0.3342, 0.052, 0.9619], ["O", 0.2544, 0.3667, 0.8031], ["O", 0.6795, 0.7667, 0.6675], ["Si", 0.2266, 0.7249, 0.5595], ["O", 0.1742, 0.7931, 0.4557], ["O", 0.1265, 0.1341, 0.9858], ["O", 0.9033, 0.3966, 0.4286], ["O", 0.5925, 0.5305, 0.6525], ["O", 0.5146, 0.0862, 0.4578], ["O", 0.4679, 0.8021, 0.954], ["Mg", 0.9383, 0.8463, 0.5974], ["O", 0.3548, 0.2141, 0.6721], ["Si", 0.916, 0.4528, 0.63], ["Si", 0.3253, 0.3983, 0.9054], ["O", 0.8645, 0.5689, 0.7891], ["Si", 0.4542, 0.8268, 0.5985], ["Mg", 0.2031, 0.3853, 0.7457], ["Mg", 0.1659, 0.9686, 0.5653], ["Mg", 0.8371, 0.1438, 0.7708], ["Mg", 0.2095, 0.4922, 0.618], ["O", 0.0545, 0.5075, 0.8278], ["O", 0.5262, 0.2239, 0.6028], ["O", 0.3044, 0.75, 0.5167], ["Mg", 0.4743, 0.8412, 0.8962], ["O", 0.0403, 0.5329, 0.63], ["O", 0.3934, 0.3496, 0.9954], ["O", 0.5302, 0.3519, 0.7151], ["O", 0.5715, 0.1866, 0.9807], ["O", 0.727, 0.2389, 0.9217], ["O", 0.868, 0.8664, 0.4309], ["O", 0.1607, 0.6732, 0.6998], ["Mg", 0.5308, 0.2022, 0.7962], ["O", 0.2226, 0.993, 0.8129], ["O", 0.9231, 0.1569, 0.8864], ["O", 0.3939, 0.3674, 0.4317], ["O", 0.8246, 0.7488, 0.7339], ["O", 0.5823, 0.2645, 0.5044], ["O", 0.5034, 0.6833, 0.6049], ["O", 0.6634, 0.1134, 0.7656], ["Mg", 0.9377, 0.5567, 0.9183], ["Mg", 0.4752, 0.7715, 0.7841], ["O", 0.7145, 0.2765, 0.6629], ["Mg", 0.0459, 0.8011, 0.7147], ["O", 0.5406, 0.0991, 0.6958], ["O", 0.0836, 0.2531, 0.8365], ["O", 0.0144, 0.6779, 0.955], ["Mg", 0.4922, 0.4804, 0.7576], ["O", 0.3086, 0.8235, 0.5887], ["O", 0.0042, 0.0257, 0.4635], ["Si", 0.4684, 0.3378, 0.5794], ["Si", 0.6559, 0.6011, 0.4829], ["Si", 0.2799, 0.8568, 0.4835], ["O", 0.6603, 0.5638, 0.7436], ["O", 0.3452, 0.6015, 0.6592], ["O", 0.4299, 0.8645, 0.8349], ["Si", 0.3802, 0.1049, 0.9185], ["O", 0.8399, 0.6619, 0.8787], ["O", 0.3554, 0.2899, 0.5486], ["O", 0.9301, 0.1609, 0.721], ["O", 0.7227, 0.0171, 0.9551], ["O", 0.8859, 0.4472, 0.6804], ["O", 0.4043, 0.4435, 0.6085], ["O", 0.7297, 0.9407, 0.5141], ["O", 0.7018, 0.7273, 0.8067], ["O", 0.2925, 0.48, 0.946], ["O", 0.8534, 0.8431, 0.9802], ["O", 0.394, 0.7375, 0.7253], ["O", 0.5438, 0.8807, 0.5628], ["Si", 0.3488, 0.9889, 0.8384], ["Si", 0.7921, 0.8296, 0.6911], ["O", 0.7218, 0.4775, 0.5007], ["O", 0.1201, 0.1398, 0.6724], ["O", 0.3468, 0.2496, 0.9125], ["Mg", 0.4236, 0.2367, 0.481], ["Mg", 0.9457, 0.1998, 0.5685], ["Si", 0.5177, 0.4895, 0.8379], ["Si", 0.0714, 0.1126, 0.7208], ["Si", 0.6795, 0.3551, 0.5256], ["Mg", 0.8797, 0.2541, 0.6745], ["O", 0.0479, 0.7341, 0.7813], ["O", 0.235, 0.5868, 0.5711], ["O", 0.8956, 0.3976, 0.8913], ["O", 0.2871, 0.0863, 0.5911], ["Si", 0.3025, 0.6333, 0.7079], ["O", 0.5316, 0.5538, 0.4594], ["Si", 0.6732, 0.8299, 0.5427], ["Si", 0.8734, 0.2698, 0.915], ["Si", 0.2413, 0.2151, 0.5724], ["O", 0.9209, 0.8286, 0.6655]]}, "definitions": "The barrier for holes is the channel's valence edge less the insulator's, and that for electrons is the insulator's conduction edge less the channel's. By our own rule, the glass's valence edge passes over one filled level for every 20 anions, which in oxides usually puts it 0.2 to 0.7 eV under the highest, and with nitrogen can put it further. Its conduction edge passes over up to as many empty levels that are spread over fewer than ten atoms.", "run_times": ["r²SCAN and HSE06 on the channel's crystal in our DFT code (8 atoms): 26 s on 16 vCPUs (Intel Xeon).", "melt, quench and vibrations of the glass with PET-MAD, 6 runs (120 atoms): 3,242 to 4,259 s each on 4 vCPUs (AMD EPYC).", "r²SCAN relaxation of the glass in our DFT code, 6 runs (120 atoms): 161 to 710 s each on 16 vCPUs (Intel Xeon).", "levels of the glass in our DFT code, once with HSE06 and twice with dielectric-dependent PBE0, 6 runs (120 atoms): 285 to 844 s each on 16 vCPUs (AMD EPYC, Intel Xeon).", "melt and quench of the insulator on the channel with PET-MAD, 10 runs (239 atoms): 535 to 1,607 s each on 16 vCPUs (AMD EPYC, Intel Xeon).", "r²SCAN relaxation of the stack in our DFT code, 10 runs (239 atoms): 102 to 289 s each on 16 vCPUs (AMD EPYC, Intel Xeon)."]}